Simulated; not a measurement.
{"formula": "AgCuZnSiTe4", "space_group": "I-4", "property": "self-trapping of a carrier as a small polaron", "of": {"carrier": "hole"}, "method": {"name": "r²SCAN+rVV10 supercell at one k-point, searched from several distortions in PBEsol, with the carrier's self-interaction avoided by taking its energy from an orbital of the distorted, neutral cell and its forces from a run with a twentieth of it", "program": "VASP 6.6.1, with our DFT code for the permittivities", "known_error": "In 34 cases in oxides and halides, of which only three were free holes, it agreed with measurement on whether a carrier traps itself."}, "notes": ["A starting distortion around a single atom was calculated for Te and Cu, and for no other element.", "Only a few of the crystal's bonds and sites were distorted, so a trap elsewhere isn't ruled out.", "The values leave out spin–orbit coupling.", "The remaining notes are on the crystal's structure and ground state.", "The ground state's two gaps alone don't show whether spin–orbit coupling has inverted the bands.", "r²SCAN+rVV10 puts Cu's and Ag's filled d levels too high, so such a compound's gap is typically 0.6 to 1.1 eV too narrow, and can close.", "With spin–orbit coupling a gap in r²SCAN+rVV10 is usually too narrow, unless the bands are inverted, so it needn't be nearer the real one than the gap without."], "structure": {"cell": {"a": 6.038, "c": 12.176}, "sites": [["Ag", "2a", 0, 0, 0], ["Cu", "2b", 0, 0, 0.5], ["Zn", "2c", 0, 0.5, 0.25], ["Si", "2d", 0, 0.5, 0.75], ["Te", "8g", 0.228, 0.2461, 0.6266]], "relaxed_in": "r²SCAN+rVV10", "starting_structure": "a calculated one from the Open Quantum Materials Database"}, "values": {"trapping_energy_eV": 0.0}, "ground_state": {"method": "r²SCAN+rVV10", "program": "our DFT code", "energy_above_hull_meV_per_atom": 28, "magnetic_order": "none"}, "notes_on_the_results": {"notes": ["The supercell has 48 atoms, and its images lie 11.3 Å apart. In that cell, at one mean-value k-point, away from Γ, VASP relaxed four starting distortions with PBEsol, in which none bound the hole, and then the likeliest of them with r²SCAN+rVV10. In r²SCAN+rVV10, at that k-point, the undistorted cell's highest filled orbital is 55% on Te, 30% on Cu and 14% on Ag, counting only what lies within spheres about the atoms.", "No self-trapped hole was found. From the likeliest starting structure it spread too far to count as localised in both functionals, even when the forces that it exerts on the atoms were artificially increased. So the trapping energy is given as 0. A large polaron, wider than the cell, isn't ruled out."]}, "run_times": {"this_property": ["Our DFT code, r²SCAN single point, 2 runs (8 atoms): 7 s (4×4×4 k-mesh) and 31 s (200 k-points) on 4 vCPUs (Intel Xeon).", "Our DFT code, r²SCAN single point with band energies, 2 runs (8 atoms, 5×5×5 k-mesh): 6 s (bands at 3 k-points) and 46 s (bands at 97 k-points) on 4 vCPUs.", "Our DFT code, r²SCAN DFPT permittivity and Born charges with their ground state (8 atoms, 4×4×4 k-mesh): 3.7 min on 16 vCPUs (AMD EPYC).", "Our DFT code, r²SCAN DFPT Γ-point phonons with their ground state (8 atoms, 4×4×4 k-mesh): 13 min on 16 vCPUs (AMD EPYC)."]}}